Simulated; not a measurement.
{"formula": "Ca3Mg2Cu2As4", "space_group": "P-3m1", "property": "band gap under pressure", "method": {"name": "r²SCAN, from cells of slightly less and more volume with the shape and atoms relaxed, at 0 K", "program": "dft", "known_error": "In our tests of r²SCAN on nine mostly stiff crystals without moments, the gap's dE/d ln V was on average 1.0 eV from the measured one and its dE/dP 7 meV per GPa, though a soft crystal's error per GPa can be many times that."}, "values": {"gap_slope_with_pressure_meV_per_GPa": -20.1, "gap_slope_with_log_volume_eV": 1.23, "least_direct_gap_slope_with_log_volume_eV": -4.84, "hydrostatic_bulk_modulus_GPa": 61.2}, "structure": {"cell": {"a": 4.235, "c": 15.069}, "sites": [["Ca", "1a", 0, 0, 0], ["Ca", "2c", 0, 0, 0.2604], ["Mg", "2d", "1/3", "2/3", 0.4369], ["Cu", "2d", "1/3", "2/3", 0.8689], ["As", "2d", "1/3", "2/3", 0.1302], ["As", "2d", "1/3", "2/3", 0.6195]], "relaxed_in": "r²SCAN", "starting_structure": "a calculated one, made by putting other elements into a structure from the Materials Project or the Crystallography Open Database and relaxing it with the learned potential PET-OMat"}, "ground_state": {"method": "r²SCAN", "program": "dft", "energy_above_hull_meV_per_atom": 10, "band_gap_eV": 0.57, "magnetic_order": "none"}, "notes_on_the_results": {"notes": ["With 2% less and more volume (steps of 0.02 in ln V), and the shape and atoms relaxed, the pressure changes by +1.28 and −1.17 GPa, which is a bulk modulus of 61.2 GPa. Each 1% of volume changes a by 0.26% and c by 0.48%.", "The r²SCAN gap changes by −25 meV when squeezed and by +24 meV when stretched, so dE/d ln V is 1.23 eV and dE/dP is −20.1 meV per GPa.", "The least direct gap changes by +96 meV when squeezed and by −97 meV when stretched, so its dE/d ln V is −4.84 eV and its dE/dP is 79.1 meV per GPa.", "The remaining notes are on the crystal's structure and ground state.", "At its size, the gap in r²SCAN is typically 20 to 40% too narrow, by our tests, and can be under half the real one."]}, "run_times": {"this_property": ["r²SCAN relaxation in a fixed cell, 5 runs (11 atoms, 225 k-points): from 8 s (1 step) to 14 s (2 steps) on 16 vCPUs (AMD EPYC), summing to 52 s.", "r²SCAN single point with band energies, 3 runs (11 atoms, 144 k-points, bands at 27 k-points): 16 to 18 s each on 4 vCPUs (AMD EPYC), summing to 52 s.", "Together these used 17 vCPU-minutes."]}}